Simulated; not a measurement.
{"formula": "Cs2Ni3S4", "space_group": "P6_3/mmc", "property": "point defect", "of": {"defect": "interstitial S"}, "method": {"name": "r²SCAN+rVV10 supercell at one k-point, searched from several starting structures in PBEsol, corrected for its size, and set against HSE06's band edges", "program": "VASP 6.6.1, with our DFT code for the band edges and the permittivity, and pydefect 0.10.1 for the correction"}, "notes": ["Charges from 0 to −2 were calculated, in a supercell of 54 atoms whose images lie 10.1 Å apart. There, at one mean-value k-point, away from Γ, VASP relaxed eleven defect structures with PBEsol, and then, with r²SCAN+rVV10, the best at each charge that the defect held. A relaxation stops, often at its first step in the second functional, once it is predicted to gain under 4 meV more in the first or 8 meV in the second, and that gain is counted. One that runs out of steps may have up to 50 meV left. The size correction (after Kumagai and Oba) uses a static permittivity of 6.4 to 8.9 by axis.", "Each charge's spin was chosen at a k-point that splits degenerate levels, and in PBEsol unless another came close there, so a higher one may be the true one. Only its likeliest places were calculated, so a lower one may have been missed. Only the nearest neighbours are listed, so longer bonds may be left out.", "The remaining notes are on the crystal's structure and ground state.", "The gap in r²SCAN+rVV10 is typically 20 to 30% too narrow, by our tests."], "caution": "Some of these results are doubtful; see the notes after them.", "structure": {"cell": {"a": 5.81, "c": 14.951}, "sites": [["Cs", "4f", "1/3", "2/3", 0.0877], ["Ni", "6h", 0.8337, 0.6674, 0.25], ["S", "4e", 0, 0, 0.1548], ["S", "4f", "1/3", "2/3", 0.6548]], "relaxed_in": "r²SCAN+rVV10", "starting_structure": "a calculated one from the Materials Project"}, "values": {"host_band_gap_eV": 2.38, "stable_charges": [0, -1], "further_charges_may_be_stable": true, "transition_levels": [{"charges": "0/-1", "above_valence_band_eV": null, "below_conduction_band_eV": null}], "formation_energy_with_fermi_level_at_valence_band_top_eV": {"0": 0.14, "-1": null}, "formation_energy_with_fermi_level_in_mid_gap_eV": 0.14, "growth_for_these_energies": {"favours_the_defect": "most", "chemical_potentials_from_elements_at_0_K_eV": {"S": -0.22}, "in_equilibrium_with": ["solid Cs₂S₃ from the Materials Project", "solid NiS₂ from the Materials Project"]}, "opposite_growth": {"chemical_potentials_from_elements_at_0_K_eV": {"S": -1.44}, "in_equilibrium_with": ["elemental Ni", "solid Cs₂S from the Materials Project"], "adds_to_formation_energy_eV": 1.22}, "unpaired_electrons": {"0": 0, "-1": 1}}, "ground_state": {"method": "r²SCAN+rVV10", "program": "our DFT code", "energy_above_hull_meV_per_atom": 0, "magnetic_order": "none"}, "notes_on_the_results": {"notes": ["Aligned by the mean electrostatic potential, HSE06's valence-band top lies 0.76 eV below r²SCAN+rVV10's, and its conduction-band bottom 0.53 eV above r²SCAN+rVV10's, whose gap is 1.09 eV with the supercell's settings. Unless it is said below, a deep level stays put while those edges move, so its depth changes by that edge's shift.", "It isn't clear whether one of its orbitals shifts with a band edge from r²SCAN to HSE06, which leaves its acceptor level (between 1.79 and 2.32 eV above the valence-band top) unsettled.", "At a charge of −1, with one unpaired electron and 64% of the atoms' spin on three Ni, it has 1 S at 2.12 Å. At a charge of 0, it has 1 S at 2.07 Å.", "From its element at 0 K, whatever else that would form, it costs 0.22 eV less.", "At a charge of −1 the defect can capture a hole from the valence-band top, which frees 1.79 eV. Its luminescence isn't settled, since its level (0/−1) turns on whether one of its orbitals moves with a band edge, which is in doubt, so these numbers are only for information. The atoms then move, by 2.0 amu^½ Å in mass-weighted distance, and give 0.10 eV to phonons, so the emission peaks at 1.69 eV. By the forces that set off that motion, the phonons' mean energy is 29 meV, and so the Huang–Rhys factor is 3.4. That makes the band 0.13 eV wide at half its height in the cold, and 0.18 eV at 300 K. The two states' parabolas cross 7.3 eV up, which is the classical barrier to capture without light. Any error in HSE06's gap passes into these energies.", "This method has missed carriers that trap themselves on low-spin Co in its oxides, so it may miss one on Ni here, and a level near a band edge may in truth be deeper. No run was made at a positive charge, since the search stops where PBEsol shows no level of the defect's own for more holes, so such a state isn't ruled out.", "These numbers aren't settled, and are only for information. With the Fermi level at the valence-band top, the formation energy came out at 1.92 eV at a charge of −1 and 5.18 eV at −2. Counted from the valence-band top, the runs put the level (0/−1) at 1.79 eV.", "Another form of this crystal is 3 meV per atom lower, so this one may be unstable to a distortion that this supercell can't hold."], "on_the_method": {"known_error": "This sort of defect wasn't checked systematically, but donors' levels deeper than 0.1 eV were 0.4 eV from measured ones on average, and anion vacancies' 0.6 eV; formation energies were 0.5 eV off for Schottky and Frenkel pairs, nearly all in halides, and a like calculation of neutral oxygen vacancies was 0.8 eV off."}}, "run_times": {"this_property": ["Our DFT code, r²SCAN single point, 2 runs (18 atoms): 14 s (32 k-points) and 19 s (147 k-points) on 4 vCPUs (AMD EPYC).", "Our DFT code, r²SCAN single point with band energies, 3 runs (18 atoms, 32 k-points): from 10 s (bands at 33 k-points) to 11 s (bands at 42 k-points) on 16 vCPUs (AMD EPYC), summing to 31 s.", "Our DFT code, HSE06 single point with band energies (18 atoms, 50 k-points, bands at 3 k-points): 3.4 min on 16 vCPUs (AMD EPYC).", "Our DFT code, r²SCAN single point with band energies (18 atoms, 50 k-points, bands at 4 k-points): 12 s on 4 vCPUs (AMD EPYC).", "Our DFT code, r²SCAN DFPT Γ-point phonons, permittivity and Born charges with their ground state (18 atoms, 81 k-points, further k-points of its own for the field's response): 85 s on 16 vCPUs (AMD EPYC).", "pydefect, finite-size charge corrections, 7 runs: 2 to 3 s each on 4 vCPUs (AMD EPYC), summing to 15 s.", "Its runs, timed or not, include those on the perfect crystal, and any on an element, but not those behind its hull of competing phases."]}}